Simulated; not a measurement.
{"formula": "Ge2Sb2S5", "space_group": "P-3m1", "property": "phonon spectrum", "method": {"name": "harmonic phonons by finite displacements in r²SCAN+rVV10", "program": "Our DFT code for the forces and phonopy 4.13 for the interpolation, with our own scripts for the force constants and sums", "known_error": "In our tests of r²SCAN, 11 of 136 crystals with a measured structure had an imaginary mode, and in 7 crystals whose lowest mode was at 20i to 73i cm⁻¹, VASP's lay within 9 cm⁻¹ of it."}, "notes": ["The electrons are smeared by 0.15 eV, which weakens any anomaly that comes from the Fermi surface.", "The zone's boundary is listed only where a wave doubles the cell.", "The k-points can move a metal's low modes far: in our tests a denser mesh raised one by half in one metal, and made a large imaginary one real in another.", "A negative frequency is an imaginary one.", "Wavevectors q are in the reciprocal axes of the conventional cell.", "The values leave out spin–orbit coupling."], "caution": "Some of these results are doubtful; see the notes after them.", "values": {"has_imaginary_modes": null, "highest_frequency_cm-1": 301, "optical_frequencies_at_gamma_cm-1": [38, 38, 43, 43, 44, 55, 55, 55, 100, 134, 134, 178, 178, 202, 202, 212, 212, 218, 218, 228, 273, 284, 299, 300], "frequencies_at_zone_boundary_cm-1": {"L": [-24, 61, 74, 80, 87, 89, 94, 97, 101, 120, 123, 128, 132, 144, 166, 171, 175, 190, 202, 213, 213, 219, 237, 237, 245, 272, 278], "M": [-24, 61, 74, 80, 88, 91, 92, 96, 101, 121, 123, 127, 132, 144, 160, 175, 182, 184, 204, 208, 214, 222, 236, 237, 245, 272, 278], "A": [15, 15, 19, 33, 36, 36, 44, 44, 54, 54, 59, 100, 134, 134, 177, 177, 203, 203, 211, 211, 218, 218, 228, 273, 284, 297, 301]}, "dispersion_cm-1": {"(ζ, 0, 0)": {"ζ = 0": [0, 0, 0, 38, 38, 43, 43, 44, 55, 55, 55, 100, 134, 134, 178, 178, 202, 202, 212, 212, 218, 218, 228, 273, 284, 299, 300], "ζ = 1/4": [19, 52, 52, 55, 59, 67, 68, 69, 92, 95, 100, 111, 119, 131, 170, 177, 191, 202, 207, 214, 224, 232, 240, 259, 259, 279, 285], "ζ = 1/3*": [-32, 56, 65, 71, 72, 76, 76, 81, 104, 111, 116, 121, 123, 132, 161, 171, 182, 193, 211, 214, 217, 227, 238, 250, 257, 277, 283], "ζ = 1/2": [-24, 61, 74, 80, 88, 91, 92, 96, 101, 121, 123, 127, 132, 144, 160, 175, 182, 184, 204, 208, 214, 222, 236, 237, 245, 272, 278]}, "(ζ, ζ, 0)": {"ζ = 0": [0, 0, 0, 38, 38, 43, 43, 44, 55, 55, 55, 100, 134, 134, 178, 178, 202, 202, 212, 212, 218, 218, 228, 273, 284, 299, 300], "ζ = 5/24*": [-37, 54, 68, 75, 79, 87, 92, 97, 100, 108, 111, 113, 125, 144, 169, 174, 186, 188, 197, 224, 226, 230, 238, 248, 251, 260, 267], "ζ = 1/3": [29, 45, 45, 96, 96, 106, 106, 107, 114, 115, 121, 121, 130, 157, 157, 176, 176, 196, 221, 223, 223, 224, 226, 233, 233, 242, 242], "ζ = 1/2": [-24, 61, 74, 80, 88, 91, 92, 96, 101, 121, 123, 127, 132, 144, 160, 175, 182, 184, 204, 208, 214, 222, 236, 237, 245, 272, 278]}, "(0, 0, ζ)": {"ζ = 0": [0, 0, 0, 38, 38, 43, 43, 44, 55, 55, 55, 100, 134, 134, 178, 178, 202, 202, 212, 212, 218, 218, 228, 273, 284, 299, 300], "ζ = 1/4*": [10, 10, 12, 37, 37, 39, 44, 44, 55, 55, 57, 99, 134, 134, 178, 178, 203, 203, 212, 212, 218, 218, 228, 273, 284, 298, 301], "ζ = 1/2": [15, 15, 19, 33, 36, 36, 44, 44, 54, 54, 59, 100, 134, 134, 177, 177, 203, 203, 211, 211, 218, 218, 228, 273, 284, 297, 301]}}, "density_of_states": {"bin_width_cm-1": 20, "percent_of_modes": [1, 2, 7, 8, 11, 11, 6, 4, 7, 6, 8, 11, 6, 5, 2, 0], "percent_imaginary": 1.9}, "mean_frequency_cm-1": null, "zero_point_energy_meV_per_atom": null, "vibrational_entropy_J_per_K_mol_atoms": null, "isochoric_heat_capacity_J_per_K_mol_atoms": null}, "structure": {"cell": {"a": 3.788, "c": 16.532}, "sites": [["Ge", "2c", 0, 0, 0.3415], ["Sb", "2d", "1/3", "2/3", 0.1121], ["S", "1a", 0, 0, 0], ["S", "2d", "1/3", "2/3", 0.4127], ["S", "2d", "1/3", "2/3", 0.7969]], "relaxed_in": "r²SCAN+rVV10", "starting_structure": "a calculated one from the Alexandria database"}, "ground_state": {"method": "r²SCAN+rVV10", "program": "our DFT code", "energy_above_hull_meV_per_atom": 141, "magnetic_order": "none"}, "notes_on_the_results": {"notes": ["The force constants are from frozen waves at 8 distinct wavevectors, on a superlattice that is at least 15 Å across. The softest waves were calculated again with more k-points. One more wave was calculated, where the interpolation was imaginary. 3 further waves were calculated apart, and the interpolation doesn't use them.", "It isn't settled whether any mode is imaginary. The lowest calculated mode is 33i cm⁻¹ at q = (1/5, 1/5, 2/5). That mode's stiffness is within the calculation's noise of zero. It has 64% of its kinetic energy on Sb and 35% on S, and moves the atoms mostly along c. S moves furthest.", "The sums over the modes don't count as values, since they need every mode to be real, which is in doubt. With every imaginary mode, which is 1.9% of all, taken as a real one of the same size, the sums over the zone give a mean frequency of 151 cm⁻¹, a zero-point energy of 28.2 meV per atom, and at 298 K an entropy of 37.6 and a heat capacity of 23.6 J/(K·mol of atoms).", "It's calculated as a metal, without LO–TO splitting, so if the real crystal has a gap, the top of each band of modes may be too low.", "The dispersion's lines are in the reciprocal axes of the conventional cell, and run from Γ up to the wave that doubles the primitive cell. A point with * is interpolated, which is least sure for the lowest branches, and can make a real mode imaginary. A mode with * that lies below the lowest calculated one may be the interpolation's own error. Here the interpolation may well make the lowest modes too soft.", "The remaining notes are on the crystal's structure and ground state.", "The ground state's bands, in r²SCAN+rVV10, touch or overlap only slightly, and that functional can close a real gap."]}, "run_times": {"this_property": ["Our DFT code, r²SCAN+rVV10 single point, 164 runs: from 11 s (9 atoms, 2,304 k-points) to 11 min (45 atoms, 240 k-points) on 16 vCPUs, summing to 7.0 h.", "Our DFT code, r²SCAN+rVV10 single point (9 atoms, 441 k-points): 24 s on 4 vCPUs (Intel Xeon).", "phonopy, phonon spectrum and thermal properties from given force constants (9 atoms): 1 s on 4 vCPUs (Intel Xeon).", "phonopy, phonon density of states from given force constants (9 atoms): 2 s on 4 vCPUs (Intel Xeon).", "phonopy, phonon dispersion from given force constants (9 atoms): 1 s on 4 vCPUs (Intel Xeon).", "Together these used 112 vCPU-hours."]}}